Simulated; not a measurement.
{"formula": "HfTiIrCu", "space_group": "F-43m", "property": "plasma frequency and Fermi velocity", "method": {"name": "r²SCAN", "program": "The DFT code and BoltzTraP2 26.3.1", "known_error": "In our tests on 28 metals, its plasma frequencies missed the measured ones by 13% in the median and were mostly too high, most of all in the magnets Fe and FeSn, at 1.7 and 2.6 times the measured."}, "notes": ["BoltzTraP2 interpolated the bands from 286 irreducible k-points. The sums over the Fermi surface are at 300 K, without spin–orbit coupling. The plasma frequency is Drude's, unscreened. All electrons are taken to have one mean free path λ, which isn't calculated. Correlations that make electrons heavier are left out.", "These are the figures of the magnetic order that is given, and can change much with that order."], "caution": "The crystal's structure or ground state is in some doubt; see the notes after the results.", "structure": {"cell": {"a": 6.341}, "sites": [["Hf", "4a", 0, 0, 0], ["Ti", "4b", 0.5, 0.5, 0.5], ["Ir", "4c", 0.25, 0.25, 0.25], ["Cu", "4d", 0.75, 0.75, 0.75]], "relaxed_in": "r²SCAN", "starting_structure": "a calculated one from the Alexandria database"}, "values": {"plasma_frequency_eV": 3.92, "rms_fermi_velocity_1e5_m_per_s": 3.24, "resistivity_times_mean_free_path_1e-16_ohm_m2": 11.5, "spin_polarisation_of_current_percent": -6}, "ground_state": {"method": "r²SCAN", "program": "dft", "energy_above_hull_meV_per_atom": 94, "magnetic_order": "ferromagnetic", "kind_of_order_is_decided_in_this_method": false}, "notes_on_the_results": {"notes": ["The mean plasma frequency is 2.69 eV for the majority spin and 2.86 eV for the minority spin, which add in squares. In these sums the two spins have 0.45 and 0.45 states per eV and atom, with root-mean-square velocities of 3.14 and 3.33 × 10⁵ m/s. With one relaxation time, the current's spin polarisation is 6%, in favour of the minority spin.", "The remaining notes are on the crystal's structure and ground state.", "The magnetic order is undecided, since the lowest states are too close to rank with confidence. DFT often gives a metal weak moments that the real one lacks, so this one's may not be real."]}, "run_times": {"this_property": ["r²SCAN single point with band energies, 3 runs (4 atoms, 15×15×15 k-mesh, spin-polarised): from 34 s (bands at 56 k-points) to 38 s (bands at 120 k-points) on 4 vCPUs (AMD EPYC), summing to 1.8 min.", "r²SCAN single point with band energies, 2 runs (4 atoms, 15×15×15 k-mesh, bands at 320 k-points, spin-polarised): 29 to 34 s each on 16 vCPUs (Intel Xeon).", "BoltzTraP2, band interpolation and Boltzmann transport, 3 runs (4 atoms, 8 bands): from 7 s (56 irreducible k-points) to 7 s (286 irreducible k-points) on 4 vCPUs (Intel Xeon), summing to 21 s.", "Together these used 25 vCPU-minutes."]}}